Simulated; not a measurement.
{"formula": "RbH3Te", "space_group": "Pnnm", "property": "electric field gradients and quadrupole couplings", "method": {"name": "r²SCAN", "program": "dft", "known_error": "In our tests on 74 crystals, 83 quadrupole couplings of various elements lay typically 10% from the measured ones, and within 25% four times in five, though small ones can be far off."}, "notes": ["The gradients are for atoms at rest. Vzz is the tensor's principal value of largest size. A coupling is the size of eQVzz/h, for the isotope's tabulated quadrupole moment Q (Stone, IAEA, INDC(NDS)-0833, 2021). A site's number counts its element's sites in the structure's order.", "Spin–orbit coupling is left out, which can move the gradients at and beside Te. In our tests it moved some heavy elements' by next to nothing, and Bi's in Bi₂Se₃ by over half.", "Our tests had no ²H.", "The remaining notes are on the crystal's structure and ground state.", "With spin–orbit coupling a gap in r²SCAN is usually too narrow, so it needn't be nearer the real one than the gap without."], "caution": "The crystal's structure or ground state is in some doubt; see the notes after the results.", "values": {"sites": {"Rb": {"Vzz_1e21_V_per_m2": 1.0, "asymmetry": 0.24, "Vzz_axis": "towards a neighbouring H", "isotope": "87Rb", "quadrupole_coupling_size_MHz": 3.22, "highest_NQR_line_MHz": 1.62}, "H1": {"Vzz_1e21_V_per_m2": 3.07, "asymmetry": 0.04, "isotope": "2H", "quadrupole_coupling_size_MHz": 0.212, "highest_NQR_line_MHz": 0.161}, "H2": {"Vzz_1e21_V_per_m2": 2.96, "asymmetry": 0.04, "isotope": "2H", "quadrupole_coupling_size_MHz": 0.204, "highest_NQR_line_MHz": 0.155}, "H3": {"Vzz_1e21_V_per_m2": 3.02, "asymmetry": 0.01, "isotope": "2H", "quadrupole_coupling_size_MHz": 0.208, "highest_NQR_line_MHz": 0.157}, "Te": {"Vzz_1e21_V_per_m2": 85.0, "asymmetry": 0.06}}}, "structure": {"cell": {"a": 6.696, "b": 11.071, "c": 5.827}, "sites": [["Rb", "4g", 0.0167, 0.3121, 0], ["H", "4e", 0, 0, 0.4357], ["H", "4g", 0.4367, 0.7527, 0], ["H", "4g", 0.4495, 0.6853, 0], ["Te", "4g", 0.2912, 0.007, 0]], "relaxed_in": "r²SCAN", "starting_structure": "a calculated one from the Alexandria database"}, "ground_state": {"method": "r²SCAN", "program": "dft", "energy_above_hull_meV_per_atom": 24, "magnetic_order": "none"}, "notes_on_the_results": {"notes": ["The remaining notes are on the crystal's structure and ground state.", "The crystal's relaxation began in space group P2_1/c with 20 atoms in the primitive cell, and ended within 0.03 Å of the higher symmetry of space group Pnnm.", "Without spin–orbit coupling, a narrow gap in r²SCAN of a compound of Sb, Te, Hg or Tl can be too wide as well as too narrow."]}, "run_times": {"this_property": ["r²SCAN single point with electric field gradients (20 atoms, 108 k-points): 4 s on 16 vCPUs (AMD EPYC)."]}}